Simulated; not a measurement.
{"formula": "LaAgO3", "space_group": "Pbcm", "property": "lattice thermal conductivity", "of": {"temperature_K": 300}, "method": {"name": "the phonons' Boltzmann equation with three-phonon, four-phonon and isotope scattering, and wave-like tunnelling between branches, on forces from r²SCAN", "program": "The DFT code, phono3py 4.13 and FourPhonon 1.3, with our own scripts for the force constants", "known_error": "In our test of r²SCAN near 300 K on 44 crystals that are bonded in three dimensions, it lay typically 13% above single crystals' measured values and 50% above polycrystals', and one in ten was off by a factor of 2."}, "notes": ["The crystal is taken as perfectly ordered, and any mixing of its elements on one kind of site, as in a solid solution, would usually lower the conductivity, and greatly if their masses differ widely.", "The conductivity is a mean over directions, for the perfect lattice as it is at 0 K, whether or not that survives to this temperature.", "The force constants were fitted to the forces in 70 randomly displaced supercells, with Born charges found by perturbation theory with r²SCAN.", "The strongest bonds set the cubic forces' share, which says little of a loosely held atom.", "The carriers' medians are weighted by the heat that each mode carries, and that of the free path needn't be the product of the other two. These medians follow whichever modes still carry the heat, so more scattering can raise them.", "Branches are counted from the lowest at each wavevector.", "The phonons' mesh has 351 wavevectors, and a listed mode's share of the heat is that of all its equivalent wavevectors together. The modes nearest Γ also stand for the longer waves that the mesh misses, so their shares, and those of the lowest frequencies, depend on the mesh.", "Tunnelling between branches is in the conductivity, and is left out of the shares of the heat and of the medians.", "An element's sites are numbered in the order in which the structure lists them.", "Wavevectors q are in the reciprocal axes of the conventional cell.", "The remaining notes are on the crystal's structure and ground state.", "In our tests on oxides and fluorides of Cu or Ag that is beyond divalent, the gap in r²SCAN was typically 45 to 65% narrower than HSE06's, which may itself be too wide."], "caution": "The crystal's structure or ground state is in some doubt; see the notes after the results.", "structure": {"cell": {"a": 4.018, "b": 13.094, "c": 5.7}, "sites": [["Ag", "4d", 0.0773, 0.1721, 0.25], ["La", "4d", 0.2623, 0.9182, 0.25], ["O", "4c", 0.8305, 0.25, 0], ["O", "8e", 0.255, 0.0796, 0.0068]], "relaxed_in": "r²SCAN", "starting_structure": "a calculated one from the Open Quantum Materials Database"}, "values": {"conductivity_W_per_m_K": 7.5, "conductivity_by_axis_W_per_m_K": {"a": 6.6, "b": 5.9, "c": 9.9}, "isotopically_pure_conductivity_W_per_m_K": 7.5, "conductivity_in_100_nm_grains_W_per_m_K": 4.1, "conductivity_by_axis_within_one_100_nm_grain_W_per_m_K": {"a": 3.2, "b": 3.3, "c": 5.9}, "frequency_below_which_heat_is_carried_in_100_nm_grains_cm-1": {"50%": 71, "90%": 183}, "percent_of_heat_by_the_lowest_three_branches_in_100_nm_grains": 48, "lattice_thermal_diffusivity_mm2_per_s": 3.3, "isochoric_heat_capacity_MJ_per_m3_K": 2.26, "heat_carriers": {"median_free_path_nm": 70, "median_speed_km_per_s": 2.6, "median_lifetime_ps": 25, "percent_of_heat_capacity_that_carries_half_the_heat": 0.63}, "frequency_below_which_heat_is_carried_cm-1": {"50%": 48, "90%": 126}, "percent_of_heat_by_frequency_cm-1": {"0 to 20": 10, "20 to 40": 30, "40 to 60": 22, "60 to 80": 14, "80 to 100": 9, "100 to 120": 4, "120 to 140": 3, "140 to 160": 1, "160 to 180": 2, "180 to 200": 1, "over 200": 5}, "percent_of_heat_by_branch": {"1": 23, "2": 28, "3": 16, "4": 6, "5": 9, "6": 3, "7 to 60": 16}, "modes_that_carry_the_most_heat": [{"branch": 2, "at": "q = (1/13, 0, 0)", "equivalent_wavevectors": 2, "frequency_cm-1": 17, "speed_km_per_s": 2.6, "lifetime_ps": 400, "percent_of_heat": 4.8}, {"branch": 3, "at": "q = (0, 0, 1/9)", "equivalent_wavevectors": 2, "frequency_cm-1": 42, "speed_km_per_s": 6.3, "lifetime_ps": 67, "percent_of_heat": 4.7}, {"branch": 1, "at": "q = (0, 1/3, 0)", "equivalent_wavevectors": 2, "frequency_cm-1": 23, "speed_km_per_s": 2.7, "lifetime_ps": 200, "percent_of_heat": 3.8}, {"branch": 2, "at": "q = (1/13, 1/3, 1/9)", "equivalent_wavevectors": 8, "frequency_cm-1": 38, "speed_km_per_s": 2.9, "lifetime_ps": 64, "percent_of_heat": 3.4}, {"branch": 2, "at": "q = (1/13, 0, 1/9)", "equivalent_wavevectors": 4, "frequency_cm-1": 27, "speed_km_per_s": 2.9, "lifetime_ps": 120, "percent_of_heat": 3.3}, {"branch": 3, "at": "q = (1/13, 0, 0)", "equivalent_wavevectors": 2, "frequency_cm-1": 30, "speed_km_per_s": 4.5, "lifetime_ps": 78, "percent_of_heat": 2.6}, {"branch": 3, "at": "q = (1/13, 0, 1/9)", "equivalent_wavevectors": 4, "frequency_cm-1": 49, "speed_km_per_s": 5.4, "lifetime_ps": 27, "percent_of_heat": 2.5}, {"branch": 1, "at": "q = (0, 1/3, 1/9)", "equivalent_wavevectors": 4, "frequency_cm-1": 28, "speed_km_per_s": 2.6, "lifetime_ps": 93, "percent_of_heat": 2.4}], "heat_capacity_weighted_anharmonic_linewidth_percent_of_frequency": 1.9, "cubic_forces_at_classical_thermal_displacements_percent_of_harmonic": 16, "four_phonon_percent_of_heat_carrying_phonons_scattering": 3, "tunnelling_percent_of_conductivity": 3}, "ground_state": {"method": "r²SCAN", "program": "dft", "energy_above_hull_meV_per_atom": 0, "magnetic_order": "none"}, "notes_on_the_results": {"notes": ["The conductivity would be 3% higher without four-phonon scattering, and unchanged in the relaxation-time approximation.", "Our own correction for the longest sound waves, which phono3py's mesh samples poorly, gives 16% of the conductivity.", "The grains' walls are taken to scatter every phonon. The conductivity in grains includes 0.25 W/(m K) of tunnelling, which was calculated again with the walls' scattering added to the modes' widths. The values by axis within one grain include tunnelling.", "Tunnelling isn't calculated again for the mean values without four-phonon scattering and with one isotope of each element, but is held at 0.25 W/(m K).", "By the fitted force constants, the lowest optical mode at Γ is 60 cm⁻¹, moving the atoms mostly along a, with 72% of its kinetic energy on La, 16% on Ag and 12% on O (11% on O2); and the lowest mode of the waves that double the cell, at q = (0, 1/2, 0), is 35 cm⁻¹, moving the atoms mostly along a, with 51% of its kinetic energy on La, 34% on Ag and 15% on O (10% on O2). Under 40 cm⁻¹ the fit can be off by tens of cm⁻¹, and can hide a weak instability. A mode can be low because its atoms are heavy, so these shares needn't show which atom is held most loosely.", "A separate calculation of its harmonic spectrum, by frozen waves, found no imaginary mode at its own wavevectors.", "The remaining notes are on the crystal's structure and ground state.", "Learned potentials relaxed some other structures of this formula and put them higher, and DFT didn't calculate them, so one may still be lower."]}, "run_times": {"this_property": ["Drawing of randomly displaced supercells: 2 s on 4 vCPUs (AMD EPYC).", "r²SCAN single point, 74 runs: from 12 s (60 atoms, 8 k-points) to 79 s (100 atoms, 16 k-points) on 16 vCPUs, summing to 34 min.", "r²SCAN DFPT permittivity and Born charges with their ground state (20 atoms, 48 k-points, further k-points of its own for the field's response): 44 s on 16 vCPUs (AMD EPYC).", "phono3py and FourPhonon, phonon Boltzmann transport with three-phonon scattering and randomly sampled four-phonon processes, after a fit of force constants to given forces (20 atoms, 351 three-phonon q-points): 4.9 min on 16 vCPUs (AMD EPYC).", "Together these used 10 vCPU-hours."]}}